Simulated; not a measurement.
{"formula": "Ti4Cu2N", "space_group": "Fd-3m", "property": "orbital make-up of the electronic states", "method": {"name": "r²SCAN, with Löwdin's projections of the states", "program": "our DFT code", "known_error": "In our tests on 61 crystals, our DFT code and VASP agreed within 0.05 eV on a centre and 1 point on a share nine times in ten, but another choice of orbitals often changes a share by 10 to 60% of itself, and typically moves a centre by 0.1 eV, or by 0.3 for an early metal's d and 0.7 for a metal's p."}, "notes": ["Our DFT code projects the states on free atoms' orbitals, made orthogonal by Löwdin's method, and our own script averages over energy, so counts and shares are approximate.", "A shell's centre is the mean energy of the middle 80% of its filled states, over all its element's atoms, and its marks are the means around their 10% and 90% points. Its count includes its share of the bonds, so a formally empty shell has one too.", "What a shell has below the lowest energy that is counted, as in the 2s bands of N, O and F, is left out, so its count can be short.", "Energies are from the Fermi level, and states are counted down to −12 eV. A shell may have gaps between its marks, so its centre is a mean and needn't be a level. Weight in a distant band can pull a mark far out, and the centre too.", "Densities of states are of both spins, and are converged to about 5%, except beside narrow peaks and in dips. Those at the Fermi level are averaged over about 0.1 eV, so beside a steep edge they take in its tail.", "The rest of the states lies in shells that aren't named, such as most elements' outer s, or in no orbital, as between the atoms. Most metals' empty p shells aren't projected on, so their neighbours' counts and shares take in part of that weight.", "The remaining notes are on the crystal's structure and ground state.", "r²SCAN can give a metal moments that are too large, or that the real one lacks, and can choose the wrong order."], "values": {"filled_shells": {"Ti 3d": {"electrons_per_atom": 2.9, "centre_eV": -1.86, "lower_mark_eV": -4.9, "upper_mark_eV": -0.3}, "Cu 3d": {"electrons_per_atom": 9.6, "centre_eV": -3.79, "lower_mark_eV": -4.5, "upper_mark_eV": -3.0}, "N 2p": {"electrons_per_atom": 4.2, "centre_eV": -4.94, "lower_mark_eV": -6.0, "upper_mark_eV": -3.3}}, "states_at_the_fermi_level_per_eV_per_atom": 0.55, "mean_states_per_eV_per_atom_in_ranges_from_the_fermi_level": {"−1.5 to 0 eV": 0.78, "−0.3 to 0 eV": 0.62, "0 to 0.3 eV": 0.51, "0 to 1.5 eV": 0.72}, "shares_at_the_fermi_level_percent": {"Ti 3d": 83, "Cu 3d": 6, "N 2p": 1, "the rest": 10}, "states_at_the_fermi_level_per_eV_per_atom_of_its_element": {"Ti 3d": 0.8, "Cu 3d": 0.11, "N 2p": 0.037}}, "structure": {"origin_choice": 2, "cell": {"a": 11.4}, "sites": [["Ti", "16c", 0, 0, 0], ["Ti", "48f", 0.4437, 0.125, 0.125], ["Cu", "32e", 0.2083, 0.2083, 0.2083], ["N", "16d", 0.5, 0.5, 0.5]], "relaxed_in": "r²SCAN", "starting_structure": "a calculated one from the Alexandria database"}, "ground_state": {"method": "r²SCAN", "program": "our DFT code", "energy_above_hull_meV_per_atom": 0, "magnetic_order": "ferromagnetic"}, "notes_on_the_results": {"notes": ["Within 1.5 eV of the Fermi level the density of states, per eV and atom and averaged over about 0.1 eV, is highest (1.00) at −0.65 eV. It stays above half of that from −1.88 to +0.03 eV, which reaches beyond those 1.5 eV. Within 1.5 eV of the Fermi level it is lowest (0.47) at +0.10 eV."]}, "run_times": {"this_property": ["Our DFT code, r²SCAN single point with density of states (28 atoms, 6×6×6 k-mesh, 10×10×10 k-mesh for the density of states, spin-polarised): 2.5 min on 16 vCPUs (Intel Xeon)."]}}